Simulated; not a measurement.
{"formula": "BaCd2As2", "space_group": "P-3m1", "property": "point defect", "of": {"defect": "K on Ba's site"}, "method": {"name": "DD-RSH-CAM supercell at one k-point, with the atoms held where r²SCAN+rVV10 left them after a search in PBEsol, and corrected for its size", "program": "VASP 6.6.1, with our DFT code for the band gap and the permittivities, and pydefect 0.10.1 for the correction", "known_error": "Four deep acceptors' levels were 0.4 to 1.2 eV deeper than measured."}, "notes": ["Charges from +1 to −1 were calculated, in a supercell of 50 atoms whose images lie 11.0 Å apart. There, at one mean-value k-point, away from Γ, VASP relaxed nine defect structures with PBEsol, and then, with r²SCAN+rVV10, the best at each charge that the defect held. A relaxation stops, often at its first step in the second functional, once it is predicted to gain under 4 meV more in the first or 8 meV in the second, and that gain is counted. One that runs out of steps may have up to 50 meV left. The size correction (after Kumagai and Oba) uses a static permittivity of 19 to 23 by axis.", "Only the nearest neighbours are listed, so longer bonds may be left out.", "A shallow level's depth isn't the hybrid's own, since the model takes its mass and permittivity from the study in r²SCAN."], "caution": "Some of these results are doubtful; see the notes after them.", "structure": {"cell": {"a": 4.521, "c": 7.688}, "sites": [["Ba", "1a", 0, 0, 0], ["Cd", "2d", "1/3", "2/3", 0.3708], ["As", "2d", "1/3", "2/3", 0.7367]], "relaxed_in": "r²SCAN+rVV10", "starting_structure": "a calculated one from the Materials Project"}, "values": {"host_band_gap_eV": 1.04, "stable_charges": [0, -1], "transition_levels": [{"charges": "0/-1", "above_valence_band_eV": 0.01, "below_conduction_band_eV": 1.02, "kind": "shallow acceptor"}]}, "ground_state": {"method": "r²SCAN+rVV10", "program": "our DFT code", "energy_above_hull_meV_per_atom": 0, "magnetic_order": "none"}, "notes_on_the_results": {"notes": ["VASP then ran DD-RSH-CAM on two of the defect's structures and on the perfect cell, with the atoms held. Those are the states that were stable in r²SCAN or might become so, and the hybrid hasn't tested any other charge. The valence-band top is the perfect cell's highest level, moved by r²SCAN's step from its k-point to the true top, and the gap of 1.0 eV is DD-RSH-CAM's by our DFT code. DD-RSH-CAM's share of exact exchange falls from 100% at short range to 8% at long range, which is the inverse of the crystal's electronic permittivity, and is half way between at 0.4 Å.", "As the Fermi level rises through the gap, the defect's charge goes from 0 to −1. (0/−1) is shallow: no deeper state of its hole was found, and a hydrogen-like model with a calculated band mass of 0.39 free-electron masses binds it by roughly 0.013 eV. No positive state was found to be stable in the gap.", "Counting from the valence-band top, the study from r²SCAN+rVV10's energies, in HSE06's gap of 1.0 eV, has (0/−1) shallow, about 0.013 eV from the valence-band top by a hydrogen-like model.", "At a charge of −1, it has 6 As at 3.33 Å and 6 Cd at 3.86 Å, where Ba had 6 As at 3.30 Å and 6 Cd at 3.86 Å.", "In DD-RSH-CAM some of the charge is in a band at a charge of 0, so that state is left out.", "These further numbers aren't settled. A state at a charge of 0 isn't counted, since some of the charge is in a band. If it is counted, then by DD-RSH-CAM's own states, at 0 and −1, (0/−1) lies 0.06 eV inside the valence band. The energy of so spread a hole depends on the cell. At its one k-point, the perfect crystal's highest filled level lies 0.31 eV below the valence-band top, and the hole gains up to 0.14 eV by exchange with itself.", "The remaining notes are on the crystal's structure and ground state.", "Learned potentials relaxed some other structures of this formula and put them higher, and DFT didn't calculate them, so one may still be lower.", "At its size, the gap in r²SCAN+rVV10 is typically 20 to 40% too narrow, by our tests, and can be under half the real one."]}, "run_times": {"this_property": ["Our DFT code, r²SCAN DFPT permittivity and Born charges with their ground state (5 atoms, 320 k-points, 845-point k-mesh for the density and further k-points of its own for the field's response): 3.6 min on 4 vCPUs (Intel Xeon Platinum 8259CL).", "Our DFT code, RPA@r²SCAN dielectric matrix at one q-point with its ground state (5 atoms, 4 k-points, 1,221 empty bands, 150 eV screening cutoff): 11 s on 16 vCPUs (Intel Xeon).", "Our DFT code, DD-RSH-CAM single point (5 atoms, 144 k-points): 42 s on 16 vCPUs (Intel Xeon).", "Our DFT code, DD-RSH-CAM's screened stand-in single point with band energies (5 atoms, 144 k-points, bands at 2 k-points): 62 s on 16 vCPUs (Intel Xeon).", "Our DFT code, r²SCAN single point, 2 runs (5 atoms): 4 s (75 k-points) and 6 s (320 k-points) on 4 vCPUs (AMD EPYC).", "Our DFT code, r²SCAN single point with band energies, 5 runs (5 atoms, 196 k-points): from 5 s (bands at 6 k-points) to 11 s (bands at 118 k-points) on 4 vCPUs (AMD EPYC), summing to 35 s.", "Our DFT code, HSE06 single point with band energies (5 atoms, 144 k-points, bands at 1 k-point): 22 s on 16 vCPUs (AMD EPYC).", "Our DFT code, r²SCAN single point with band energies (5 atoms, 196 k-points, bands at 4 k-points): 13 s on 4 vCPUs (Intel Xeon).", "Our DFT code, r²SCAN DFPT Γ-point phonons, permittivity and Born charges with their ground state (5 atoms, 320 k-points, 845-point k-mesh for the density and further k-points of its own for the field's response): 42 s on 16 vCPUs (AMD EPYC).", "pydefect, finite-size charge corrections, 9 runs: 2 to 3 s each on 4 vCPUs, summing to 23 s.", "Its runs, timed or not, include those on the perfect crystal, and the semilocal search for the defect's structures."]}}